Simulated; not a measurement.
{"formula": "Fr3ZnF6", "space_group": "Fm-3m", "property": "electric field gradients and quadrupole couplings", "method": {"name": "r²SCAN", "program": "dft", "known_error": "These runs use the DFT code's usual PAW data, as the ground state did."}, "notes": ["The gradients are for atoms at rest. Vzz is the tensor's principal value of largest size. A site's number counts its element's sites in the structure's order.", "The gradients are those of the magnetic state, whose order, uneven filling of the orbitals or slight distortion can give a site a gradient or an asymmetry that the structure's symmetry forbids. Where it makes a site's atoms differ, the largest is given.", "The values leave out spin–orbit coupling.", "The remaining notes are on the crystal's structure and ground state.", "Nearly all the compounds of Fr from which the hull is built are copies of like elements' compounds, so a missing competing phase is likelier than usual.", "Without a U, r²SCAN can turn an insulating oxide or halide with moments into a metal.", "r²SCAN can give a metal moments that are too large, or that the real one lacks, and can choose the wrong order."], "caution": "The crystal's structure or ground state is in some doubt; see the notes after the results.", "values": {"sites": {"Fr1": {"Vzz_1e21_V_per_m2": 0.0}, "Fr2": {"Vzz_1e21_V_per_m2": 0.0}, "Zn": {"Vzz_1e21_V_per_m2": 0.0}, "F": {"Vzz_1e21_V_per_m2": 11.3, "asymmetry": 0.0, "Vzz_axis": "along ⟨100⟩ (towards a neighbouring Zn)"}}}, "structure": {"cell": {"a": 9.532}, "sites": [["Fr", "4a", 0, 0, 0], ["Fr", "8c", 0.25, 0.25, 0.25], ["Zn", "4b", 0.5, 0.5, 0.5], ["F", "24e", 0.2952, 0, 0]], "relaxed_in": "r²SCAN", "starting_structure": "a guess, made by putting other elements into another crystal's structure, with its cell estimated from like compounds, by learned potentials and a fit to DFT's volumes"}, "ground_state": {"method": "r²SCAN", "program": "dft", "energy_above_hull_meV_per_atom": 0, "magnetic_order": "ferromagnetic", "kind_of_order_is_decided_in_this_method": false}, "notes_on_the_results": {"notes": ["Among the atoms of F, Vzz lies along 3 different directions.", "By Löwdin's projections in the DFT code, F's p orbital along the axis of Vzz holds 1.80 electrons, and the two across it 1.97 each on average. These counts move charge from anions to cations, so they compare only between sites with like neighbours, and to about 0.03 electron. In our tests an imbalance of under 0.2 electron followed the gradient poorly.", "The remaining notes are on the crystal's structure and ground state.", "The crystal's relaxation began in space group C2/m with 10 atoms in the primitive cell, and ended within 0.03 Å of the higher symmetry of space group Fm-3m.", "The magnetic order is undecided, since the lowest states are too close to rank with confidence."]}, "run_times": {"this_property": ["r²SCAN single point with electric field gradients (10 atoms, 12×12×12 k-mesh, spin-polarised): 84 s on 16 vCPUs (Intel Xeon).", "r²SCAN single point with electric field gradients on a coarser k-mesh as a check (10 atoms, 10×10×10 k-mesh, spin-polarised): 40 s on 16 vCPUs (Intel Xeon).", "r²SCAN single point (10 atoms, 432 k-points, spin-polarised): 35 s on 16 vCPUs (Intel Xeon).", "Together these used 42 vCPU-minutes."]}}